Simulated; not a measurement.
{"formula": "BaMgBe2(BO3)2F2", "space_group": "P-3c1", "property": "orbital make-up of the electronic states", "method": {"name": "r²SCAN, with Löwdin's projections of the states", "program": "our DFT code", "known_error": "In our tests on 61 crystals, our DFT code and VASP agreed within 0.05 eV on a centre and 1 point on a share nine times in ten, but another choice of orbitals often changes a share by 10 to 60% of itself, and typically moves a centre by 0.1 eV, or by 0.3 for an early metal's d and 0.7 for a metal's p."}, "notes": ["Our DFT code projects the states on free atoms' orbitals, made orthogonal by Löwdin's method, and our own script averages over energy, so counts and shares are approximate.", "A shell's centre is the mean energy of the middle 80% of its filled states, over all its element's atoms, and its marks are the means around their 10% and 90% points. Its count includes its share of the bonds, so a formally empty shell has one too.", "What a shell has below the lowest energy that is counted, as in the 2s bands of N, O and F, is left out, so its count can be short.", "Energies are from the valence-band top, and states are counted down to −12 eV, or −17 for Ba 5p. A shell may have gaps between its marks, so its centre is a mean and needn't be a level. Weight in a distant band can pull a mark far out, and the centre too.", "The shares of the highest filled and the lowest empty state are means over any states that are degenerate with them. Those within 0.3 eV can differ, since a flatter band nearby can outweigh that state.", "The empty d shell of Ba is projected on for the shares, and not for the counts.", "The d shell of Ba is wide enough to take in part of the neighbours' states, so its weight in the filled states can be too high.", "These states are calculated without spin–orbit coupling, which would split Ba 5p.", "The remaining notes are on the crystal's structure and ground state.", "The gap in r²SCAN is typically 20 to 30% too narrow, by our tests."], "caution": "Some of these results are doubtful; see the notes after them.", "structure": {"cell": {"a": 4.589, "c": 15.375}, "sites": [["Ba", "2a", 0, 0, 0.25], ["Mg", "2b", 0, 0, 0], ["Be", "4d", "1/3", "2/3", 0.1118], ["B", "4d", "1/3", "2/3", 0.4144], ["O", "12g", 0.0265, 0.3733, 0.4147], ["F", "4d", "1/3", "2/3", 0.217]], "relaxed_in": "r²SCAN", "starting_structure": "a calculated one from the Open Quantum Materials Database"}, "values": {"filled_shells": {"Ba 5p": {"electrons_per_atom": 5.9, "centre_eV": -9.83, "lower_mark_eV": -10.0, "upper_mark_eV": -8.1}, "B 2p": {"electrons_per_atom": 1.1, "centre_eV": -4.01, "lower_mark_eV": -5.3, "upper_mark_eV": -2.1}, "O 2p": {"electrons_per_atom": 5.1, "centre_eV": -2.33, "lower_mark_eV": -5.5, "upper_mark_eV": -0.3}, "F 2p": {"electrons_per_atom": 5.7, "centre_eV": -3.22, "lower_mark_eV": -4.7, "upper_mark_eV": -1.9}}, "shares_within_0.3_eV_of_the_valence_band_top_percent": {"O 2p": 94, "F 2p": 1, "Ba 5d": 1, "B 2p": 1, "the rest": 3}, "shares_within_0.3_eV_of_the_conduction_band_bottom_percent": {"B 2p": 6, "Ba 5d": 2, "O 2p": 2, "the rest": 90}, "shares_of_the_highest_filled_state_percent": {"O 2p": 98, "F 2p": 1, "the rest": 2}, "shares_of_the_lowest_empty_state_percent": {"B 2p": 2, "Ba 5d": 1, "O 2p": 1, "the rest": 97}}, "ground_state": {"method": "r²SCAN", "program": "our DFT code", "energy_above_hull_meV_per_atom": 0, "magnetic_order": "none"}, "notes_on_the_results": {"notes": ["The highest energy at which Ba 5p holds most of the states is −9.58 eV, and the next band begins 3.20 eV above that.", "The rest of the states lies in shells that aren't named, such as most elements' outer s, or in no orbital, as between the atoms. At the conduction-band bottom it is so large that the named shells are a poor description. Most metals' empty p shells aren't projected on, so their neighbours' counts and shares take in part of that weight."]}, "run_times": {"this_property": ["Our DFT code, r²SCAN single point with density of states, 2 runs (28 atoms, 147 k-points, 784-point k-mesh for the density of states): 33 to 36 s each on 16 vCPUs (Intel Xeon).", "Of these, the runs added for the analysis of the shells (methods run: r²SCAN) used 9.6 vCPU-minutes.", "Of these, the runs added for the analysis of the band edges (methods run: r²SCAN) used 8.8 vCPU-minutes.", "A calculation may also rest on runs that weren't added for it."]}}